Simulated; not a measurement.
{"formula": "Fr2K4Fe2O5", "space_group": "C2/m", "property": "effective masses", "method": {"name": "r²SCAN+U without spin–orbit coupling or phonons, as the bare bands' conductivity masses, averaged over each edge's carriers at 300 K", "program": "The DFT code and BoltzTraP2 26.3.1"}, "notes": ["A carrier's mass is the harmonic mean over directions.", "The distance to the next band is the least at one k-point, among the states within 0.1 eV of the edge.", "The moments are held in their order, which a real crystal may have lost at 300 K. Another order, even of nearly the same energy, can halve or double a heavy mass.", "These masses can depend strongly on the U, and with the same U two codes differed by a quarter in one of our tests. Real carriers in such a crystal may hop as small polarons, which are left out.", "Coordinates of k are in the reciprocal axes of the conventional cell.", "The remaining notes are on the crystal's structure and ground state.", "Nearly all the compounds of Fr from which the hull is built are copies of like elements' compounds, so a missing competing phase is likelier than usual.", "In our tests on oxides, the gap in r²SCAN with a U missed measured ones by 0.5 eV on average, and was about as often too wide as too narrow.", "r²SCAN+U can choose the wrong magnetic order, or give one to a crystal that really has none."], "caution": "Some of these results are doubtful; see the notes after them.", "structure": {"cell": {"a": 7.106, "b": 11.266, "c": 7.027, "beta": 91.36}, "sites": [["Fr", "4i", 0.3251, 0, 0.7017], ["K", "4g", 0, 0.2391, 0], ["K", "4h", 0, 0.2222, 0.5], ["Fe", "4i", 0.195, 0, 0.1922], ["O", "2a", 0, 0, 0], ["O", "8j", 0.2161, 0.3514, 0.7315]], "relaxed_in": "r²SCAN+U (U = 2.5 eV on Fe)", "starting_structure": "a guess, made by putting other elements into another crystal's structure, with its cell estimated from like compounds, by learned potentials and a fit to DFT's volumes"}, "values": {"electron_mass_mₑ": 0.5, "electron_masses_by_direction_mₑ": {"along b": 0.42, "at 6° from [101]": 0.46, "at 7° from [10−1]": 0.66}, "electron_density_of_states_mass_mₑ": 0.5, "effective_density_of_conduction_states_at_300_K_per_cm3": 8.8e+18, "conduction_bottom_at": "Γ", "distance_to_the_next_conduction_band_of_its_spin_eV": 1.28, "hole_mass_mₑ": 7.2, "hole_masses_by_direction_mₑ": {"at 4° from c": 4.3, "at 4° from the normal to the bc plane": 6.3, "along b": 40}, "hole_density_of_states_mass_mₑ": 9.8, "effective_density_of_valence_states_at_300_K_per_cm3": 7.7e+20, "valence_top_at": "zone-boundary point k = (0.5, 0.5, −0.5)", "distance_to_the_next_valence_band_of_its_spin_eV": 0.0}, "ground_state": {"method": "r²SCAN+U", "program": "dft", "energy_above_hull_meV_per_atom": 0, "magnetic_order": "antiferromagnetic"}, "notes_on_the_results": {"notes": ["The remaining notes are on the crystal's structure and ground state.", "The lowest calculated mixture of competing phases rests on the fitted energy of Fe, with which that metal's compounds are usually off by 0.1 eV for each of its atoms, and seldom by over 0.3. Alloys and other metal-rich compounds of Fe are left out in r²SCAN+U, and one of them might lower the mixture."], "on_the_method": {"known_error": "We have no test on magnets or on bands as narrow as its holes', whose masses depend strongly on the functional and the U, and whose real carriers often hop as small polarons."}}, "run_times": {"this_property": ["r²SCAN+U single point with band energies, 6 runs (13 atoms, 128 k-points, spin-polarised): from 62 s (bands at 5 k-points) to 3.2 min (bands at 320 k-points) on 16 vCPUs, summing to 12 min.", "BoltzTraP2, band interpolation and Boltzmann transport (13 atoms, 8 bands, 455 irreducible k-points): 18 s on 4 vCPUs (AMD EPYC).", "Together these used 3.1 vCPU-hours."]}}